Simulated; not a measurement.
{"formula": "ZnS", "space_group": "P3m1", "property": "Seebeck coefficient against doping and temperature", "of": {"carriers": "holes"}, "method": {"name": "Boltzmann equation at a constant relaxation time, on r²SCAN's bands with spin–orbit coupling", "program": "The DFT code and BoltzTraP2 26.3.1", "known_error": "In our only tests with gaps over 1 eV in r²SCAN, on three oxides and TiCoSb, whose gaps reach 2.2 eV, it fell short of all 14 measured coefficients, typically by a third. Our checks add no k-points between the lines that a note describes, so a value can occasionally be off by several times what they show, above all where many bands cross near an edge, as in a supercell."}, "notes": ["Each mass is that of one parabolic band with as many holes and the same conductivity or Seebeck coefficient.", "The values without an axis are for grains of all orientations side by side.", "While one sign of carrier conducts, the coefficient depends on how the relaxation time changes with energy, and not on its length. The second set of values has scattering in proportion to the density of states, which in doped crystals missed measurements by more, nearly always falling short, and sometimes had the wrong sign.", "The highest power factor is sought among the dopings of 10¹⁷ to 10²¹ per cm³ that give the coefficient the carriers' own sign, and leave the Fermi level within 0.5 eV of the gap.", "Doping only moves the Fermi level in the static crystal's bands, which is crude at 10²¹ per cm³. Phonon drag and polarons are left out, and whether the crystal can be so doped or so heated isn't calculated.", "The remaining notes are on the crystal's structure and ground state.", "The gap in r²SCAN is typically 20 to 30% too narrow, by our tests."], "structure": {"cell": {"a": 3.809, "c": 43.621}, "sites": [["Zn", "1a", 0, 0, 0], ["Zn", "1a", 0, 0, 0.143], ["Zn", "1a", 0, 0, 0.286], ["Zn", "1a", 0, 0, 0.5715], ["Zn", "1a", 0, 0, 0.7145], ["Zn", "1b", "1/3", "2/3", 0.0714], ["Zn", "1b", "1/3", "2/3", 0.2145], ["Zn", "1b", "1/3", "2/3", 0.4288], ["Zn", "1b", "1/3", "2/3", 0.643], ["Zn", "1b", "1/3", "2/3", 0.8572], ["Zn", "1c", "2/3", "1/3", 0.3573], ["Zn", "1c", "2/3", "1/3", 0.5002], ["Zn", "1c", "2/3", "1/3", 0.7858], ["Zn", "1c", "2/3", "1/3", 0.9287], ["S", "1a", 0, 0, 0.0535], ["S", "1a", 0, 0, 0.1966], ["S", "1a", 0, 0, 0.3395], ["S", "1a", 0, 0, 0.625], ["S", "1a", 0, 0, 0.7679], ["S", "1b", "1/3", "2/3", 0.125], ["S", "1b", "1/3", "2/3", 0.2681], ["S", "1b", "1/3", "2/3", 0.4824], ["S", "1b", "1/3", "2/3", 0.6966], ["S", "1b", "1/3", "2/3", 0.9108], ["S", "1c", "2/3", "1/3", 0.4108], ["S", "1c", "2/3", "1/3", 0.5537], ["S", "1c", "2/3", "1/3", 0.8393], ["S", "1c", "2/3", "1/3", 0.9822]], "relaxed_in": "r²SCAN", "starting_structure": "a calculated one from the Materials Project"}, "values": {"net_doping_per_cm3": [1e+18, 1e+19, 1e+20, 1e+21], "seebeck_coefficient_microvolt_per_K": {"300 K": [557, 362, 184, 60], "600 K": [666, 468, 276, 111], "900 K": [724, 526, 330, 151]}, "seebeck_coefficient_with_scattering_by_density_of_states_microvolt_per_K": {"300 K": [472, 279, 119, 38], "600 K": [593, 396, 211, null], "900 K": [659, 461, 269, null]}, "seebeck_coefficient_by_axis_microvolt_per_K": {"a": {"300 K": [557, 362, 186, 63], "600 K": [670, 472, 280, 115], "900 K": [729, 531, 335, 156]}, "c": {"300 K": [null, null, null, null], "600 K": [null, null, null, null], "900 K": [null, null, null, null]}}, "conductivity_over_relaxation_time_1e18_per_ohm_m_s": {"300 K": [0.021, 0.21, 2.0, null], "600 K": [null, null, null, null], "900 K": [null, null, null, null]}, "conductivity_over_relaxation_time_by_axis_1e18_per_ohm_m_s": {"a": {"300 K": [0.025, 0.25, 2.4, 23], "600 K": [0.023, 0.23, 2.3, 22], "900 K": [0.023, 0.23, 2.3, 22]}, "c": {"300 K": [null, null, null, null], "600 K": [null, null, null, null], "900 K": [null, null, null, null]}}, "fermi_level_below_the_valence_band_top_eV": {"300 K": [-0.09, -0.03, 0.04, 0.19], "600 K": [-0.26, -0.14, -0.01, 0.18], "900 K": [-0.44, -0.26, -0.08, 0.16]}, "conductivity_mass_in_electron_masses": {"300 K": [1.3, 1.4, 1.4, null], "600 K": [null, null, null, null], "900 K": [null, null, null, null]}, "seebeck_mass_in_electron_masses": {"300 K": [1.6, 1.7, 1.8, 2.0], "600 K": [1.9, 1.9, 1.9, 2.0], "900 K": [2.0, 2.0, 2.0, 2.1]}, "highest_power_factor_over_relaxation_time_1e10_W_per_m_K2_s": {"300 K": null, "600 K": null, "900 K": null}, "doping_at_that_power_factor_per_cm3": {"300 K": null, "600 K": null, "900 K": null}, "seebeck_coefficient_at_that_power_factor_microvolt_per_K": {"300 K": null, "600 K": null, "900 K": null}, "gap_of_these_bands_eV": 2.71}, "ground_state": {"method": "r²SCAN", "program": "dft", "energy_above_hull_meV_per_atom": 0, "magnetic_order": "none"}, "notes_on_the_results": {"notes": ["The bands have a gap of 2.71 eV, against a gap of 2.73 eV without spin–orbit coupling.", "The sums count the calculated bands' states within 1.2 eV of the band edges, with BoltzTraP2's limit on the Fermi function's argument (fd._FD_XMAX) set to 60. For the second set, our script finds the mean squared velocity at each energy in bins of 0.005 meV, on up to eight randomly shifted k-meshes.", "BoltzTraP2 interpolated the bands from 220 k-points that symmetry leaves distinct, and misses further points near the edges by about 2 meV. The crystal's lattice planes lie up to 43.6 Å apart, so each k-point near a band edge was put on a line of 16 across the zone, at right angles to those planes. As a check, the sums were repeated with lines of half as many, and with a Fourier series that is smoother from one line to the next, each time with other random shifts. That changes the given tables of Seebeck coefficients and conductivities by 5% or less, with a coefficient's size taken as at least 86 μV/K and at most 500. Any that it changes by over 5%, or doesn't give, is null, as is an axis's coefficient wherever its conductivity is. So is any mass or power factor that rests on one, or itself changes by over 10%, or whose best doping isn't settled."]}, "run_times": {"this_property": ["r²SCAN+SOC single point with band energies, 4 runs (28 atoms, 36 k-points): from 27 s (bands at 14 k-points) to 42 s (bands at 31 k-points) on 16 vCPUs (AMD EPYC), summing to 2.3 min.", "r²SCAN+SOC single point with band energies, 2 runs (28 atoms, 36 k-points, bands at 90 k-points): 4.0 to 8.5 min each on 16 vCPUs (Intel Xeon).", "BoltzTraP2, band interpolation and Boltzmann transport, 3 runs (28 atoms, 84 bands): from 89 s (116 irreducible k-points) to 7.2 min (220 irreducible k-points) on 4 vCPUs (AMD EPYC), summing to 14 min.", "Together these used 4.9 vCPU-hours."]}}